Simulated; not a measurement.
{"formula": "LaRhGe", "space_group": "I4_1md", "property": "relaxed structure and formation energy", "method": {"name": "r²SCAN", "program": "dft", "known_error": "On alloys and other crystals with few anions or none in our tests, it missed measured formation enthalpies by 0.05 eV per atom and volumes by 1.5% on average. Its competing phases and elements may have used any of our builds. Put on one zero, their energies agreed within 0.13 meV per atom in nine of ten, but about one magnetic run in fifty ended in another state."}, "notes": ["A learned potential took the relaxation's first steps, and DFT finished it. No distortion of lower symmetry was looked for, except any that an order of spins or orbitals brings, so the crystal may be unstable against one.", "The hull is built from a list of measured and predicted phases of these elements, in the same method. Most of those were relaxed by a learned potential and then loosely by DFT, which in a few left the potential's cell as it was.", "In our tests the cohesive energies of 22 transition metals missed by 0.4 eV per atom on average, and a compound carries its elements' errors in proportion.", "The states at the Fermi level are averaged over about 0.1 eV.", "The formation energy is relative to double hcp La, fcc Rh and diamond Ge."], "values": {"formation_energy_eV_per_atom": -0.963, "energy_above_hull_meV_per_atom": 22, "cohesive_energy_eV_per_atom": 5.38, "band_gap_eV": 0.0, "states_at_fermi_level_per_eV_per_atom": 0.55, "unenhanced_sommerfeld_coefficient_mJ_per_K2_per_mol_of_atoms": 1.29, "density_g_per_cm3": 7.69, "volume_Å3_per_atom": 22.63, "magnetic_order": "none", "dimensions_of_bonding": 3, "is_polar": true, "nearest_neighbours_Å": {"Rh–Ge": 2.45, "La–Rh": 3.11}, "neighbours": {"La": "6 Rh (2 at 3.11 and 4 at 3.37 Å) and 6 Ge (2 at 3.27 and 4 at 3.29 Å)", "Rh": "3 Ge at 2.45 Å and 6 La (2 at 3.11 and 4 at 3.37 Å)", "Ge": "3 Rh at 2.45 Å and 6 La (2 at 3.27 and 4 at 3.29 Å)"}, "lowest_mixture_of_other_formulas": [{"formula": "La3Rh4Ge4", "space_group": "Immm", "share_of_atoms": 0.524, "formation_energy_eV_per_atom": -0.993, "structure_is_from": "the Materials Project"}, {"formula": "La4Rh4Ge3", "space_group": "C2/c", "share_of_atoms": 0.393, "formation_energy_eV_per_atom": -0.973, "structure_is_by_analogy": true}, {"formula": "La4Ge3", "space_group": "I-43d", "share_of_atoms": 0.083, "formation_energy_eV_per_atom": -0.974, "structure_is_by_analogy": true}], "energy_above_that_mixture_meV_per_atom": 20}, "structure": {"cell": {"a": 4.378, "c": 14.168}, "sites": [["La", "4a", 0, 0, 0], ["Rh", "4a", 0, 0, 0.4056], ["Ge", "4a", 0, 0, 0.5787]], "relaxed_in": "r²SCAN", "before_relaxation": {"source": "a calculated one from the Alexandria database", "space_group": "I4_1md", "cell": {"a": 4.38, "c": 14.292}, "sites": [["La", "4a", 0, 0, 0], ["Rh", "4a", 0, 0, 0.4071], ["Ge", "4a", 0, 0, 0.5796]]}}, "notes_on_the_results": {"notes": ["The crystal lies 22 meV per atom above another structure of this formula, one from Alexandria in space group P2_1/c. That structure has a formation energy of −0.985 eV per atom and 21.9 Å³ per atom, and is listed with 12 atoms in its primitive cell. On its own mesh of k-points, that structure's gap is zero in r²SCAN.", "The relaxed crystal is itself among the listed phases, one built by analogy with a form of LaIrGe.", "No lower state came from starting with parallel or opposed spins."]}, "run_times": {"relaxation_and_ground_state": ["The learned potential PET-MAD, first guess at the structure, which DFT may not use (6 atoms): 10 s on 4 vCPUs (Intel Xeon).", "r²SCAN single point, 8 runs (6 atoms): from 4 s (243 k-points, light settings) to 9 s (243 k-points, spin-polarised, light settings) on 4 vCPUs (AMD EPYC), summing to 51 s.", "r²SCAN single point, 2 runs (spin-polarised, light settings): 11 s (12 atoms, 128 k-points) and 27 s (24 atoms, 64 k-points) on 16 vCPUs.", "r²SCAN relaxation (6 atoms, 288 k-points, 5 steps): 11 s on 4 vCPUs (AMD EPYC).", "r²SCAN single point with band energies (6 atoms, 400 k-points, bands at 172 k-points): 12 s on 4 vCPUs (AMD EPYC).", "Together these used 16 vCPU-minutes."]}}